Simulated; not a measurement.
{"material": "CoAl on c-BN(001)", "family": "contacts to nitride semiconductors", "design": {"semiconductor": "c-BN", "face": "(001)", "contact": "CoAl"}, "name": "CoAl on c-BN(001)", "semiconductor": "c-BN", "semiconductor_face": "(001)", "contact": "CoAl", "contact_structure": "CsCl type", "contact_space_group": "Pm-3m", "spin": "none, so any magnetic order is left out", "terminating_element": null, "segregated_element": null, "method": "Periodic cells of alternating semiconductor and contact, each with two interfaces and its own orientation of the contact, which takes the strain. The learned potential PET-MAD chose each cell's endings and arrangement. Our DFT code then relaxed all but the semiconductor's middle in r²SCAN (PAW, 480 eV). A barrier joins r²SCAN's Fermi level to the bulk's HSE06 band edges through the electrostatic potential in that middle, with spin–orbit coupling in the valence edge. It and the interface energy are means of the cell's two interfaces. The interface energy is against the bulk semiconductor and the strained contact, whose strain energy is the learned potential's, at the chemical potentials given, which are in the middle of any range that is left free, and against the pure element for any added atoms. That with no reservoir has each cell at the potentials that favour it least, of those that the two crystals allow. A relaxation has settled once its forces are under 0.12 eV/Å and the next step promises under 0.03 eV, or once they are under 0.35 eV/Å and two steps have gained under 0.03 eV.", "check_against_measurements": {"summary": "This method failed its comparison with measurements on such contacts. Against published electron barriers of 13 contacts on GaN and AlN, it was 1.16 eV off (root mean square), though studies of n-type and p-type layers differ by more than that among themselves. Within one study, the difference between two contacts was 1.00 eV off, which is worse than the 0.42 eV of predicting none. AlGaN₂, BN, most compounds and interface energies are unchecked. That comparison came before the search was made to favour stoichiometric faces, and a rerun of most of its cases was still worse than predicting none. The calculated gaps of GaN and AlN are 3.15 and 5.61 eV, against a measured 3.43 (Liu et al., MRS Proceedings) and 6.02 (Physical Review B 82, 075208, 2010). So these values are this method's, and aren't known to be a real contact's.", "properties": {}}, "notes": ["with one cell, the barrier is that of the arrangement found, and another search could give a different one", "every interface is clean and at 0 K; the search lets the outer 3 to 4 Å of each crystal mix, which for a reactive metal can take up most or all of the contact, as that may be only 11 Å thick", "the search is short and can miss the lowest arrangement, and the barriers have no image lowering or band bending", "the k-mesh is shifted to leave out the zone's centre, so states at a band's very edge aren't sampled; a negative barrier means that the Fermi level lies in the band, and its size is rough", "VASP supplied the band edges' small steps from the k-mesh to the true extrema, and the spin–orbit shift", "in choosing the cells, any more or less N than a stoichiometric face has was priced at whichever end of the semiconductor's range of chemical potentials favours it least"], "electron_barrier_eV": 2.66, "hole_barrier_eV": 3.13, "hse06_band_gap_eV": 5.78, "interface_energy_J_per_m2": 3.84, "interface_energy_with_no_reservoir_J_per_m2": 4.7, "values_are": "means over the cells", "cells_without_a_result": 0, "barrier_standard_error_eV": 0.98, "barrier_standard_error_is": "from the difference between a cell's two interfaces", "chemical_potentials_against_the_elements_eV": {"B": -1.32, "N": -1.32, "Co": -0.54, "Al": -0.54}, "cells": [{"contact_face": "(100)", "contact_strains_percent": [1.1, 1.1], "area_angstrom2": 32.6, "formula": "Al20B47Co16N48", "electron_barrier_eV": 2.66, "hole_barrier_eV": 3.13, "interface_energy_J_per_m2": 3.84, "rough_electron_barriers_at_the_semiconductors_upper_and_lower_faces_from_the_field_in_its_middle_eV": [1.68, 3.63], "k_mesh": [6, 6, 1], "largest_force_eV_per_angstrom": 0.255, "relaxation_settled": true, "thickest_mixed_layer_angstrom": 0.0, "contact_atoms": 36, "contact_atoms_over_3.6_angstrom_from_the_semiconductors": 22, "structure_from_the_learned_potential": {"lattice_angstrom": [[2.555, 5.11, 0.0], [-5.11, 2.555, 0.0], [3.625, 1.07, 30.985]], "species": ["Al", "Al", "Al", "Al", "Co", "Co", "Co", "Co", "Al", "Al", "Al", "Al", "B", "N", "N", "N", "N", "B", "B", "B", "B", "B", "N", "N", "N", "N", "N", "B", "B", "B", "B", "B", "N", "N", "N", "N", "N", "B", "B", "B", "B", "B", "N", "N", "N", "N", "N", "B", "B", "B", "B", "B", "N", "N", "N", "N", "N", "B", "B", "B", "B", "B", "N", "N", "N", "N", "N", "B", "B", "B", "B", "B", "N", "N", "N", "N", "N", "B", "B", "B", "B", "B", "N", "N", "N", "N", "N", "B", "B", "B", "B", "B", "N", "N", "N", "N", "N", "B", "B", "B", "B", "B", "N", "N", "N", "N", "B", "Al", "Al", "Al", "Al", "Co", "Co", "Co", "Co", "Al", "Al", "Al", "Al", "Co", "Co", "Co", "Co", "Al", "Al", "Al", "Al", "Co", "Co", "Co", "Co"], "cartesian_positions_angstrom": [[-1.669, 5.942, -12.706], [-2.972, 3.393, -12.682], [0.827, 4.69, -12.643], [-0.411, 2.121, -12.639], [-3.529, 5.341, -11.439], [-2.366, 1.513, -11.343], [-4.938, 2.752, -11.211], [-1.056, 3.941, -10.97], [-1.476, 6.03, -9.905], [-3.351, 3.716, -9.817], [1.008, 3.831, -9.527], [-1.078, 1.372, -9.505], [-1.219, 3.895, -8.982], [-3.844, 4.962, -8.17], [-1.299, 5.152, -8.129], [1.267, 5.131, -8.122], [-1.282, 2.646, -8.103], [-2.594, 5.107, -7.289], [-0.023, 5.148, -7.25], [0.064, 2.53, -7.239], [2.251, 5.1, -7.067], [-2.276, 2.583, -7.031], [-2.56, 6.399, -6.349], [0.008, 3.841, -6.326], [-0.006, 1.252, -6.322], [-2.568, 1.313, -6.334], [-2.569, 3.83, -6.323], [-1.291, 6.407, -5.407], [-1.254, 3.85, -5.394], [-3.832, 3.82, -5.395], [1.252, 3.825, -5.395], [-1.278, 1.28, -5.365], [-1.281, 5.121, -4.523], [1.279, 2.554, -4.516], [1.266, 5.11, -4.51], [-1.272, 2.559, -4.507], [-3.835, 2.556, -4.504], [-0.009, 5.115, -3.599], [-2.557, 2.557, -3.59], [-2.555, 5.109, -3.603], [-0.003, -0.0, -3.596], [0.009, 2.552, -3.595], [0.0, 6.387, -2.71], [-2.555, 3.832, -2.71], [-2.555, 6.387, -2.71], [0.0, 1.278, -2.71], [0.0, 3.832, -2.71], [1.278, 3.832, -1.807], [-1.278, 1.278, -1.807], [-1.278, 3.832, -1.807], [-1.278, 6.387, -1.807], [-3.832, 3.832, -1.807], [1.278, 5.11, -0.903], [-1.278, 2.555, -0.903], [-1.278, 5.11, -0.903], [-3.832, 2.555, -0.903], [-3.832, 5.11, -0.903], [-2.555, 5.11, 0.0], [0.0, 0.0, 0.0], [0.0, 2.555, 0.0], [0.0, 5.11, 0.0], [-2.555, 2.555, 0.0], [-2.555, 6.387, 0.903], [0.0, 1.278, 0.903], [0.0, 3.832, 0.903], [0.0, 6.387, 0.903], [-2.555, 3.832, 0.903], [-1.278, 3.832, 1.807], [-1.278, 6.387, 1.807], [-3.832, 3.832, 1.807], [1.278, 3.832, 1.807], [-1.278, 1.278, 1.807], [-1.278, 5.11, 2.71], [-3.832, 2.555, 2.71], [-3.832, 5.11, 2.71], [1.278, 5.11, 2.71], [-1.278, 2.555, 2.71], [0.002, 2.539, 3.599], [0.002, 5.112, 3.597], [-2.558, 2.55, 3.594], [-2.554, 5.122, 3.598], [0.002, 0.001, 3.607], [-2.56, 3.839, 4.505], [-2.553, 1.277, 4.507], [0.014, 3.82, 4.507], [-2.552, 6.392, 4.52], [-0.004, 1.27, 4.522], [-1.273, 3.828, 5.359], [1.297, 3.81, 5.414], [-3.846, 3.853, 5.407], [-1.282, 1.26, 5.405], [-1.271, 6.399, 5.402], [-1.281, 2.537, 6.314], [-1.266, 5.124, 6.311], [1.272, 5.11, 6.349], [1.281, 2.55, 6.342], [-3.822, 2.548, 6.341], [-0.005, 4.849, 7.019], [-2.548, 2.81, 7.014], [0.018, 2.49, 7.271], [-2.565, 5.162, 7.269], [-5.104, 2.551, 7.38], [-0.041, 3.917, 8.123], [-2.507, 3.734, 8.124], [-0.078, 1.294, 8.158], [-2.474, 6.358, 8.158], [-1.273, 3.83, 8.947], [0.882, 4.327, 9.767], [-3.399, 3.323, 9.783], [-1.87, 5.913, 9.88], [-0.651, 1.741, 9.882], [-1.261, 3.828, 10.937], [-2.539, 1.273, 11.197], [-3.82, 5.106, 11.304], [-5.094, 2.55, 11.346], [0.626, 4.469, 12.658], [-3.152, 3.188, 12.658], [-1.89, 5.722, 12.67], [-0.636, 1.933, 12.672], [-5.095, 2.549, 14.094], [-2.54, 1.272, 14.072], [-3.817, 5.106, 14.087], [-1.263, 3.828, 14.073], [-0.623, 1.909, 15.484], [-3.183, 3.189, 15.485], [0.653, 4.467, 15.485], [-1.902, 5.745, 15.485], [-5.089, 2.539, 16.893], [-2.542, 1.274, 16.872], [-3.813, 5.108, 16.884], [-1.274, 3.831, 16.884]]}, "structure_relaxed_in_r2scan": {"lattice_angstrom": [[2.555, 5.11, 0.0], [-5.11, 2.555, 0.0], [3.613, 1.41, 30.825]], "species": ["Al", "Al", "Al", "Al", "Co", "Co", "Co", "Co", "Al", "Al", "Al", "Al", "B", "N", "N", "N", "N", "B", "B", "B", "B", "B", "N", "N", "N", "N", "N", "B", "B", "B", "B", "B", "N", "N", "N", "N", "N", "B", "B", "B", "B", "B", "N", "N", "N", "N", "N", "B", "B", "B", "B", "B", "N", "N", "N", "N", "N", "B", "B", "B", "B", "B", "N", "N", "N", "N", "N", "B", "B", "B", "B", "B", "N", "N", "N", "N", "N", "B", "B", "B", "B", "B", "N", "N", "N", "N", "N", "B", "B", "B", "B", "B", "N", "N", "N", "N", "N", "B", "B", "B", "B", "B", "N", "N", "N", "N", "B", "Al", "Al", "Al", "Al", "Co", "Co", "Co", "Co", "Al", "Al", "Al", "Al", "Co", "Co", "Co", "Co", "Al", "Al", "Al", "Al", "Co", "Co", "Co", "Co"], "cartesian_positions_angstrom": [[-1.693, 5.612, -12.551], [-2.967, 3.058, -12.528], [0.862, 4.325, -12.494], [-0.401, 1.808, -12.511], [-3.544, 4.946, -11.223], [-2.337, 1.157, -11.306], [-4.909, 2.478, -11.094], [-1.055, 3.685, -10.876], [-1.43, 5.852, -9.836], [-3.567, 3.412, -9.277], [1.091, 3.838, -9.49], [-1.103, 1.377, -9.47], [-1.214, 3.817, -8.927], [-3.842, 5.015, -8.12], [-1.283, 5.089, -8.121], [1.306, 5.125, -8.118], [-1.262, 2.618, -8.076], [-2.58, 5.094, -7.252], [0.016, 5.135, -7.246], [0.041, 2.544, -7.219], [2.459, 5.098, -7.168], [-2.553, 2.57, -7.211], [-2.544, 6.383, -6.331], [0.019, 3.839, -6.312], [0.003, 1.261, -6.314], [-2.565, 1.292, -6.332], [-2.567, 3.831, -6.307], [-1.276, 6.386, -5.428], [-1.273, 3.837, -5.431], [-3.832, 3.828, -5.415], [1.274, 3.829, -5.42], [-1.282, 1.283, -5.419], [-1.275, 5.112, -4.513], [1.28, 2.554, -4.506], [1.274, 5.109, -4.516], [-1.28, 2.559, -4.516], [-3.835, 2.552, -4.51], [0.0, 5.111, -3.618], [-2.557, 2.554, -3.618], [-2.551, 5.111, -3.617], [-0.003, -0.0, -3.618], [-0.004, 2.555, -3.619], [0.0, 6.387, -2.71], [-2.555, 3.832, -2.71], [-2.555, 6.387, -2.71], [0.0, 1.278, -2.71], [0.0, 3.832, -2.71], [1.278, 3.832, -1.807], [-1.278, 1.278, -1.807], [-1.278, 3.832, -1.807], [-1.278, 6.387, -1.807], [-3.832, 3.832, -1.807], [1.278, 5.11, -0.903], [-1.278, 2.555, -0.903], [-1.278, 5.11, -0.903], [-3.832, 2.555, -0.903], [-3.832, 5.11, -0.903], [-2.555, 5.11, 0.0], [0.0, 0.0, 0.0], [0.0, 2.555, 0.0], [0.0, 5.11, 0.0], [-2.555, 2.555, 0.0], [-2.555, 6.387, 0.903], [0.0, 1.278, 0.903], [0.0, 3.832, 0.903], [0.0, 6.387, 0.903], [-2.555, 3.832, 0.903], [-1.278, 3.832, 1.807], [-1.278, 6.387, 1.807], [-3.832, 3.832, 1.807], [1.278, 3.832, 1.807], [-1.278, 1.278, 1.807], [-1.278, 5.11, 2.71], [-3.832, 2.555, 2.71], [-3.832, 5.11, 2.71], [1.278, 5.11, 2.71], [-1.278, 2.555, 2.71], [0.0, 2.552, 3.605], [0.002, 5.115, 3.605], [-2.557, 2.554, 3.604], [-2.555, 5.119, 3.606], [0.0, -0.001, 3.613], [-2.56, 3.842, 4.506], [-2.554, 1.28, 4.514], [0.005, 3.827, 4.506], [-2.552, 6.392, 4.526], [-0.006, 1.275, 4.519], [-1.278, 3.839, 5.369], [1.287, 3.814, 5.425], [-3.845, 3.853, 5.419], [-1.284, 1.27, 5.422], [-1.27, 6.401, 5.422], [-1.282, 2.554, 6.306], [-1.275, 5.121, 6.313], [1.266, 5.108, 6.339], [1.274, 2.553, 6.342], [-3.819, 2.563, 6.339], [-0.008, 4.867, 7.04], [-2.546, 2.806, 7.041], [0.009, 2.507, 7.291], [-2.571, 5.166, 7.292], [-5.109, 2.56, 7.406], [-0.041, 3.934, 8.128], [-2.512, 3.738, 8.13], [-0.096, 1.313, 8.16], [-2.461, 6.361, 8.163], [-1.275, 3.836, 8.974], [0.832, 4.338, 9.824], [-3.37, 3.327, 9.833], [-1.883, 5.931, 9.898], [-0.659, 1.738, 9.898], [-1.271, 3.834, 10.976], [-2.549, 1.279, 11.235], [-3.827, 5.112, 11.32], [-5.104, 2.556, 11.349], [0.622, 4.475, 12.682], [-3.165, 3.192, 12.683], [-1.9, 5.735, 12.69], [-0.644, 1.933, 12.69], [-5.104, 2.556, 14.088], [-2.549, 1.278, 14.07], [-3.826, 5.111, 14.075], [-1.272, 3.834, 14.06], [-0.628, 1.918, 15.49], [-3.191, 3.197, 15.493], [0.648, 4.468, 15.493], [-1.915, 5.752, 15.492], [-5.1, 2.554, 16.894], [-2.55, 1.279, 16.85], [-3.823, 5.108, 16.851], [-1.279, 3.838, 16.872]]}}], "notes_on_the_results": {"notes": ["the search could add or remove atoms at the chemical potentials given, as if from a reservoir, and the interface energy includes what that gained; had the two crystals been their only source, with pure elements left over, the same cells would give 4.70 J/m², or less if those elements reacted in turn"]}, "run_times": ["structure search with the learned potential PET-MAD (131 atoms): 891 s on 16 vCPUs (AMD EPYC).", "r²SCAN relaxation in our DFT code (131 atoms): 262 s on 16 vCPUs (Intel Xeon).", "r²SCAN single point in our DFT code (131 atoms): 1,065 s on 16 vCPUs (Intel Xeon)."]}